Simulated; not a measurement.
{"formula": "UPdGa5", "space_group": "P4/mmm", "property": "plasma frequency and Fermi velocity", "method": {"name": "r²SCAN", "program": "The DFT code and BoltzTraP2 26.3.1", "known_error": "In our tests on 28 metals, its plasma frequencies missed the measured ones by 13% in the median and were mostly too high, most of all in the magnets Fe and FeSn, at 1.7 and 2.6 times the measured."}, "notes": ["BoltzTraP2 interpolated the bands from 1352 irreducible k-points. The sums over the Fermi surface are at 300 K, without spin–orbit coupling. The plasma frequency is Drude's, unscreened. All electrons are taken to have one mean free path λ, which isn't calculated. Correlations that make electrons heavier are left out.", "In reality an actinide's 5f bands are much changed by spin–orbit coupling and by correlation, which are left out, so these figures are only a rough guide wherever those bands reach the Fermi level.", "These are the figures of the magnetic order that is given, and can change much with that order.", "The remaining notes are on the crystal's structure and ground state.", "A partly filled 5f shell has several states in r²SCAN, and a calculation can end in one that is up to 0.1 eV per atom above the lowest, with another gap and another ranking of the magnetic orders. In our tests, r²SCAN's volumes for metals with moments on uranium ran from 4% too small to 7% too large.", "DFT can miss strong correlation in the 5f bands of uranium, so the real states at the Fermi level may be quite different.", "r²SCAN can give a metal moments that are too large, or that the real one lacks, and can choose the wrong order."], "caution": "The crystal's structure or ground state is in some doubt; see the notes after the results.", "structure": {"cell": {"a": 4.319, "c": 6.894}, "sites": [["U", "1a", 0, 0, 0], ["Pd", "1b", 0, 0, 0.5], ["Ga", "1c", 0.5, 0.5, 0], ["Ga", "4i", 0, 0.5, 0.2975]], "relaxed_in": "r²SCAN", "starting_structure": "a calculated one from the Open Quantum Materials Database"}, "values": {"plasma_frequency_eV": 3.59, "rms_fermi_velocity_1e5_m_per_s": 4.6, "resistivity_times_mean_free_path_1e-16_ohm_m2": 21.1, "lowest_plasma_frequency_eV": 2.39, "highest_plasma_frequency_eV": 4.05, "resistivity_times_mean_free_path_along_best_axis_1e-16_ohm_m2": 18.3, "resistivity_times_mean_free_path_along_worst_axis_1e-16_ohm_m2": 30.6}, "ground_state": {"method": "r²SCAN", "program": "dft", "energy_above_hull_meV_per_atom": 0, "magnetic_order": "antiferromagnetic"}, "notes_on_the_results": {"notes": ["The plasma frequency is 4.05 eV in the ab plane and 2.39 along c, with a root mean square of 3.59. On their own k-mesh, these sums have 0.43 states per eV and atom at the Fermi level.", "The resistivity times λ is 18.3 × 10⁻¹⁶ Ω m² in the ab plane and 30.6 along c, with a harmonic mean of 21.1.", "The remaining notes are on the crystal's structure and ground state.", "The ground state's moments on uranium are the spins alone, without the orbital moments that spin–orbit coupling brings. The real moments on uranium, and their order, may be quite different, and in many such metals they vanish."]}, "run_times": {"this_property": ["r²SCAN single point with band energies, 10 runs (14 atoms, 392 k-points, spin-polarised): from 57 s (bands at 89 k-points) to 2.9 min (bands at 676 k-points) on 16 vCPUs, summing to 17 min.", "BoltzTraP2, band interpolation and Boltzmann transport, 5 runs (14 atoms, 12 bands): from 5 s (38 irreducible k-points) to 25 s (1,352 irreducible k-points) on 4 vCPUs (AMD EPYC), summing to 56 s.", "Together these used 4.6 vCPU-hours."]}}